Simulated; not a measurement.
{"formula": "Zn2(BO3)(OH)", "space_group": "P2_1", "property": "electronic permittivity and Born charges", "method": {"name": "HSE06 perturbation theory, with the ions held, on the structure from r²SCAN", "program": "dft", "known_error": "In our tests of HSE06 on 19 crystals without moments, the electronic permittivity was typically 2% from the measured one, and at worst 35% too low, but no tested crystal was molecular or hydrogen-bonded."}, "notes": ["The indices and the reflectance, at normal incidence, hold well below the gap and above the vibrations, and the polarisability is by Clausius and Mossotti's relation. A single permittivity is a mean over directions, and the single index and the reflectance follow from the mean electronic permittivity. The principal indices are listed lowest first, and the birefringence is their spread.", "Tensors have x along a and y in the plane of a and b, and a Born tensor is that of the atom at its site's listed position, with a row for each direction of the field. An element's sites are numbered in the structure's order.", "The structure's stability wasn't tested in HSE06.", "The remaining notes are on the crystal's structure and ground state.", "The gap in r²SCAN is typically 20 to 30% too narrow, by our tests."], "structure": {"cell": {"a": 5.668, "b": 4.922, "c": 6.808, "beta": 98.31}, "sites": [["Zn", "2a", 0.0572, 0, 0.1454], ["Zn", "2a", 0.4273, 0.5171, 0.6277], ["H", "2a", 0.0208, 0.6783, 0.5345], ["B", "2a", 0.3268, 0.5021, 0.2078], ["O", "2a", 0.0822, 0.5174, 0.6089], ["O", "2a", 0.1553, 0.6375, 0.0816], ["O", "2a", 0.3456, 0.2243, 0.1922], ["O", "2a", 0.4719, 0.6376, 0.3549]], "relaxed_in": "r²SCAN", "starting_structure": "a calculated one from the Open Quantum Materials Database"}, "values": {"electronic_permittivity": 2.59, "refractive_index": 1.61, "principal_refractive_indices": [1.537, 1.641, 1.645], "birefringence": 0.108, "reflectance_below_the_gap": 0.054, "electronic_polarisability_Å3_per_formula_unit": 7.76, "electronic_permittivity_tensor": [[2.51, 0, 0.17], [0, 2.69, 0], [0.17, 0, 2.57]], "born_charges_e": [{"site": "Zn1", "mean": 2.04, "tensor": [[1.93, -0.05, -0.01], [-0.01, 2.07, 0.06], [0.23, 0.03, 2.12]]}, {"site": "Zn2", "mean": 2.02, "tensor": [[2.11, -0.04, 0.31], [0.06, 2.07, 0.02], [0.04, -0.03, 1.89]]}, {"site": "H", "mean": 0.46, "tensor": [[0.32, -0.17, 0.08], [-0.12, 0.65, -0.22], [0.07, -0.28, 0.41]]}, {"site": "B", "mean": 2.08, "tensor": [[1.43, -0.25, 0.99], [-0.2, 2.8, 0.23], [1.11, -0.04, 2.02]]}, {"site": "O1", "mean": -1.42, "tensor": [[-1.62, 0, 0.14], [0.01, -1.24, 0.02], [0.21, 0.05, -1.39]]}, {"site": "O2", "mean": -1.73, "tensor": [[-1.46, 0.44, -0.66], [0.45, -1.85, 0.1], [-0.85, 0.2, -1.87]]}, {"site": "O3", "mean": -1.73, "tensor": [[-1.41, 0.03, -0.33], [0.04, -2.59, 0], [-0.36, 0.09, -1.2]]}, {"site": "O4", "mean": -1.74, "tensor": [[-1.3, -0.4, -0.52], [-0.43, -1.92, -0.36], [-0.43, -0.27, -1.99]]}]}, "ground_state": {"method": "r²SCAN", "program": "dft", "energy_above_hull_meV_per_atom": 9, "magnetic_order": "none"}, "run_times": {"this_property": ["HSE06 single point (16 atoms, 18 k-points): 10 s on 16 vCPUs (AMD EPYC).", "HSE06 DFPT permittivity and Born charges with their ground state (16 atoms, 18 k-points, further k-points of its own for the field's response): 51 s on 16 vCPUs (AMD EPYC).", "Together these used 16 vCPU-minutes."]}}